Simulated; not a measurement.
{"formula": "Cs3RbV2O7", "space_group": "C2/m", "property": "spin–orbit splittings at the band edges", "method": {"name": "r²SCAN with spin–orbit coupling", "program": "dft", "known_error": "In our tests on 11 semiconductors with no atom heavier than tellurium, r²SCAN's split-off energies were typically 5% under the measured ones (in Carrier and Wei, arXiv:cond-mat/0403409), while its gaps are usually too narrow, and its spin splittings have had only one test against measurement (Sakano et al., arXiv:1205.3005)."}, "notes": ["The bands, and so the gap, were made self-consistent with spin–orbit coupling, with no atom moved.", "The crystal has an inversion, which with time reversal keeps every level twofold, so no band's spins are split.", "Coordinates of k are in the reciprocal axes of the conventional cell.", "The remaining notes are on the crystal's structure and ground state.", "In a chromate or an alkali metal's vanadate, the gap in r²SCAN can be too wide, as four were by 15 to 23% in our tests."], "values": {"r²SCAN_gap_without_the_coupling_eV": 3.99, "r²SCAN_gap_with_the_coupling_eV": 3.98, "valence_top_at": "Γ", "conduction_bottom_at": "zone-boundary point k = (1, 0, 0)", "valence_spin_splitting_meV": 0, "valence_spin_splitting_coefficient_α_eV_Å": 0, "conduction_spin_splitting_meV": 0, "conduction_spin_splitting_coefficient_α_eV_Å": 0}, "structure": {"cell": {"a": 11.026, "b": 6.6, "c": 7.742, "beta": 103.63}, "sites": [["Cs", "2a", 0, 0, 0], ["Cs", "4i", 0.3249, 0, 0.2979], ["Rb", "2c", 0, 0, 0.5], ["V", "4i", 0.3734, 0, 0.7993], ["O", "2b", 0, 0.5, 0], ["O", "4i", 0.2319, 0, 0.8456], ["O", "8j", 0.1091, 0.2916, 0.3185]], "relaxed_in": "r²SCAN", "starting_structure": "a calculated one from the Open Quantum Materials Database"}, "ground_state": {"method": "r²SCAN", "program": "dft", "energy_above_hull_meV_per_atom": 0, "magnetic_order": "none"}, "notes_on_the_results": {"notes": ["Without the coupling, neither edge is a threefold level that lies clear of the other bands, so no split-off energy is given."]}, "run_times": {"this_property": ["r²SCAN+SOC single point with band energies (13 atoms, 36 k-points, with a search for the band edges over many further k-points): 16 s on 16 vCPUs (Intel Xeon)."]}}